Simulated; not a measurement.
{"formula": "CsBC4N4", "space_group": "I4_1/a", "property": "Bader charges", "method": {"name": "r²SCAN, with Bader's analysis of the density", "program": "our DFT code", "known_error": "In our tests on over 100 crystals, our DFT code's and VASP's mean charges of an element differed by 0.01 e in the median, and by about 0.3 e at most, in perchlorates, where our DFT code's match a calculation with all the electrons."}, "notes": ["A Bader charge is not an oxidation state: in a salt it's usually smaller, and in an alloy it also counts how the atoms share the space.", "Our own script averages the atoms' charges, and gives any maximum of the density on a bond between two like atoms of a non-metal or metalloid to those atoms.", "The remaining notes are on the crystal's structure and ground state.", "The gap in r²SCAN is typically 20 to 30% too narrow, by our tests."], "structure": {"origin_choice": 2, "cell": {"a": 7.343, "c": 15.198}, "sites": [["Cs", "4a", 0, 0.25, 0.125], ["B", "4b", 0, 0.25, 0.625], ["C", "16f", 0.1082, 0.109, 0.6843], ["N", "16f", 0.1887, 0.0052, 0.726]], "relaxed_in": "r²SCAN", "starting_structure": "a measured one from the Crystallography Open Database"}, "values": {"mean_charges_e": {"Cs": 0.93, "B": 2.13, "C": 0.59, "N": -1.35}, "mean_basin_volumes_Å3": {"Cs": 38.0, "B": 1.9, "C": 12.0, "N": 23.5}}, "ground_state": {"method": "r²SCAN", "program": "our DFT code", "energy_above_hull_meV_per_atom": 385, "magnetic_order": "none"}, "notes_on_the_results": {"notes": ["The basins leave out 11% of the cell, where the density is under 0.001 electrons per bohr³."]}, "run_times": {"this_property": ["Our DFT code, r²SCAN single point with Bader charges (20 atoms, 5×5×5 k-mesh): 24 s on 16 vCPUs (AMD EPYC)."]}}